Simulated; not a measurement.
{"material": "amorphous SiO₂/largely crystalline HfO₂ with an oxide layer of 75% Sr and 25% Ta", "family": "dipole layers between amorphous silica and largely crystalline hafnia", "design": {"dopant": "Sr", "codopant": "Ta", "share": 25}, "added_cations_1e14_per_cm2": {"Sr": 5.44, "Ta": 1.81}, "method": "Learned potentials made this structure. NEP89 quenched the two films, and PET-MAD relaxed them, and then, with every mass set to 25 u, melted the middle of the stack at 5000 K, held it at 3200 K for 4.5 ps, cooled it to 1400 K in 9 ps and then to 100 K, and relaxed it. r²SCAN at 500 eV (PAW, Γ point, dipole correction) then relaxed it for up to 12 steps, towards 0.12 eV/Å. Atoms tagged 0 stayed where the potentials put them, and those tagged 2 moved as one body. The undoped stacks' and crystalline oxides' values were calculated beforehand in the DFT code, with the same PAW files. A threshold shift is the vacuum step of a blank, which is the same stack with a layer of HfO₂, less this stack's.", "check_against_measurements": "This method missed its check: for six elements, differences between mean shifts were 0.32 V off, where 0.25 was allowed and predicting no change gives 0.44. That supports a large change's direction, and not its size. The other quantities are unchecked. Measured with Sr alone, in other stacks: the most negative of five caps of unknown dose (Kirsch et al., Applied Physics Letters, 2008), whose shifts were 0.25 to 0.6 V in size (Sivasubramani et al., VLSI Symposium 2007).", "limits": "There is no silicon channel, gate metal or fixed charge, and the layer was put at the interface by hand. The potentials have no explicit long-range electrostatics. PET-MAD's energies favour large dipoles more than r²SCAN's do, so it probably exaggerates differences between layers. The slab's free faces can set its gap. The melt's height is fixed by an assumed volume for each oxide, which the added thickness mostly repeats.", "note": "This is one small glass. Its step scatters from glass to glass by 0.6 to 1.2 V, depending on the layer, so only the mean of many is a prediction. A state's shares are as the DFT code divides it among the atoms, and another division would give other shares.", "zero_of_the_shifts": "The blank only adds HfO₂ to HfO₂, which should shift nothing, yet its vacuum step lies 0.26 ± 0.05 V from that of the stack with no layer, for an unknown cause. So the zero of these shifts is unsure by about that much, and those from the blank were mostly more negative than the measured ones.", "threshold_shift_of_all_cells_V": {"mean": -0.908, "standard_error": 0.078, "cells": 128, "mean_from_the_stack_with_no_layer": -0.643}, "r2SCAN": {"vacuum_step_hafnia_less_silica_eV": -0.883, "slab_gap_eV": 4.52, "highest_filled_state_shares": {"O": 0.95, "Si": 0.0, "Hf": 0.05, "Sr": 0.0, "Ta": 0.0}, "lowest_empty_state_shares": {"O": 0.39, "Si": 0.0, "Hf": 0.6, "Sr": 0.0, "Ta": 0.01}, "threshold_shift_V": -0.001, "largest_force_left_eV_per_angstrom": 0.121, "dopants": {"Sr": {"effective_coordination_number": 5.63, "oxygen_bond_angstrom": 2.537, "share_of_its_oxygens_on_Si": 0.33, "share_of_its_oxygens_on_Hf": 0.56}, "Ta": {"effective_coordination_number": 4.43, "oxygen_bond_angstrom": 1.902, "share_of_its_oxygens_on_Si": 0.2, "share_of_its_oxygens_on_Hf": 0.5}}, "Si_O_Si_bridges": 45, "oxygens_on_one_Si": 6, "O_O_bonds": 0}, "structure_from_the_learned_potentials": {"cell_angstrom": [10.5, 10.5, 29.0], "elements": "O Si O O O O Si O O O Si O O Si O O Si Si Si O O Si O O O Si Si O Si O O O Si O O Si Si O O Si O Si O Si O O O O Si Si O O Si O O Si O O Si O O O O O O O Si O O O Si O O O Hf O O O O O Hf O O Hf O O Hf O O O Hf O O O Hf O O O Hf O Hf O O O O O O O O O O O Hf O O Hf Hf Hf O O Hf O O Hf Hf Hf Hf Hf Hf Hf O O O Hf Hf Hf O O O O O O Hf O O Sr O Ta O O O Sr O O Sr Ta O O O O Sr Sr Sr", "tags": "0100100010110011011101001011001101001001100010000001001000010111011011111122122211121122122121122121112221121222221121222221212221111111211112121111111111111111111", "positions_angstrom": [[7.891, 5.193, 6.247], [9.388, 1.614, 10.277], [6.822, 0.282, 7.977], [1.609, 0.13, 7.928], [1.763, 1.637, 10.223], [0.536, 1.276, 5.806], [8.693, 3.921, 6.911], [8.406, 7.182, 7.949], [3.665, 1.979, 12.156], [0.491, 7.145, 7.841], [9.171, 4.528, 10.009], [7.828, 1.787, 9.813], [2.058, 3.404, 5.297], [9.74, 7.282, 8.887], [9.909, 5.98, 9.927], [6.964, 8.702, 9.787], [4.563, 2.6, 8.186], [2.466, 8.324, 11.205], [3.064, 5.354, 11.457], [7.773, 4.574, 10.809], [5.439, 8.671, 7.68], [9.937, 9.213, 11.298], [3.94, 5.146, 5.159], [1.858, 6.798, 5.568], [3.174, 5.449, 9.834], [4.308, 0.776, 5.857], [7.742, 5.352, 12.274], [1.014, 8.975, 11.304], [6.03, 9.64, 8.831], [7.02, 7.79, 5.774], [5.294, 8.361, 11.701], [5.783, 0.261, 12.475], [7.302, 1.797, 8.243], [9.579, 8.584, 9.821], [4.41, 7.724, 5.413], [0.564, 7.515, 6.245], [6.229, 7.54, 10.674], [9.622, 7.086, 5.617], [4.414, 2.258, 5.108], [2.88, 2.58, 10.956], [9.566, 0.356, 11.29], [1.221, 1.483, 8.73], [6.127, 2.892, 8.284], [3.434, 6.524, 5.895], [2.407, 6.822, 11.922], [3.928, 3.719, 7.231], [5.436, 10.142, 5.5], [4.317, 1.161, 7.449], [8.194, 6.815, 6.368], [3.628, 3.622, 5.642], [8.135, 2.38, 6.959], [4.338, 4.992, 12.311], [0.884, 2.815, 6.226], [3.536, 6.479, 7.504], [10.113, 1.323, 8.879], [1.424, 10.497, 6.306], [8.848, 4.271, 8.472], [2.868, 0.084, 5.569], [5.616, 8.594, 6.064], [9.847, 3.156, 10.745], [0.703, 9.109, 5.987], [7.138, 6.789, 11.764], [2.076, 3.982, 11.48], [5.005, 10.334, 9.901], [10.112, 3.799, 6.138], [3.985, 2.763, 9.698], [3.798, 6.713, 9.076], [1.507, 2.741, 7.743], [5.361, 6.699, 9.596], [9.336, 8.523, 12.633], [4.814, 9.956, 11.516], [3.044, 8.039, 9.688], [3.205, 5.994, 20.239], [1.964, 1.436, 15.305], [10.148, 0.689, 22.362], [8.4, 10.072, 22.075], [10.231, 0.938, 20.181], [6.648, 9.75, 23.887], [8.399, 7.349, 21.883], [8.395, 2.099, 21.876], [8.376, 7.54, 19.771], [7.366, 9.032, 16.282], [4.544, 10.181, 15.951], [4.897, 8.603, 23.464], [10.049, 6.43, 20.182], [4.721, 1.058, 18.09], [1.396, 8.605, 23.468], [1.396, 4.826, 22.078], [9.952, 0.403, 17.016], [4.897, 10.073, 22.072], [8.396, 3.35, 23.462], [5.347, 3.594, 18.736], [8.398, 4.824, 22.075], [7.356, 1.063, 17.555], [6.511, 6.864, 16.811], [3.148, 2.058, 23.831], [3.152, 7.309, 23.84], [8.309, 3.078, 18.651], [6.647, 5.938, 22.366], [3.173, 0.746, 20.304], [8.367, 1.226, 19.37], [3.063, 8.358, 19.163], [4.895, 4.825, 22.076], [6.644, 7.31, 23.835], [6.646, 2.058, 23.829], [2.112, 0.908, 17.784], [0.614, 2.912, 18.18], [4.893, 7.35, 21.88], [3.21, 3.608, 16.675], [4.895, 2.099, 21.875], [10.143, 2.056, 23.834], [1.396, 10.074, 22.075], [3.146, 0.689, 22.36], [1.394, 7.352, 21.885], [0.283, 5.902, 14.878], [6.696, 3.116, 17.372], [8.398, 8.602, 23.466], [3.329, 4.677, 18.325], [3.146, 9.751, 23.888], [1.393, 2.101, 21.878], [4.896, 3.35, 23.461], [10.149, 9.749, 23.891], [10.144, 7.307, 23.844], [1.436, 7.169, 19.58], [10.146, 5.94, 22.369], [1.528, 1.739, 19.616], [1.395, 3.352, 23.464], [6.649, 0.687, 22.36], [3.146, 5.94, 22.368], [4.723, 2.013, 19.834], [1.654, 5.795, 18.144], [10.133, 3.074, 15.625], [6.555, 1.005, 20.228], [5.997, 10.112, 17.325], [4.725, 7.308, 19.667], [3.748, 1.631, 16.34], [6.646, 4.498, 23.889], [6.675, 6.56, 20.191], [5.822, 8.4, 18.323], [5.502, 2.48, 15.81], [6.995, 4.904, 16.603], [10.146, 4.497, 23.891], [9.304, 8.986, 17.151], [3.145, 4.498, 23.891], [8.469, 7.057, 17.809], [5.025, 4.752, 14.634], [3.264, 9.594, 11.856], [9.644, 7.177, 14.179], [4.765, 6.112, 18.01], [2.97, 3.216, 19.685], [0.413, 8.357, 18.291], [2.358, 9.009, 16.886], [10.285, 8.515, 15.444], [8.018, 6.937, 14.929], [9.898, 4.957, 17.288], [0.595, 1.816, 16.595], [8.414, 9.466, 19.093], [9.267, 5.648, 12.749], [5.297, 7.08, 15.351], [6.937, 4.388, 13.23], [0.36, 3.931, 13.503], [5.911, 2.665, 11.757], [6.337, 8.805, 13.995]]}, "structure_after_r2SCAN": {"cell_angstrom": [10.5, 10.5, 29.0], "elements": "O Si O O O O Si O O O Si O O Si O O Si Si Si O O Si O O O Si Si O Si O O O Si O O Si Si O O Si O Si O Si O O O O Si Si O O Si O O Si O O Si O O O O O O O Si O O O Si O O O Hf O O O O O Hf O O Hf O O Hf O O O Hf O O O Hf O O O Hf O Hf O O O O O O O O O O O Hf O O Hf Hf Hf O O Hf O O Hf Hf Hf Hf Hf Hf Hf O O O Hf Hf Hf O O O O O O Hf O O Sr O Ta O O O Sr O O Sr Ta O O O O Sr Sr Sr", "tags": "0100100010110011011101001011001101001001100010000001001000010111011011111122122211121122122121122121112221121222221121222221212221111111211112121111111111111111111", "positions_angstrom": [[7.891, 5.193, 6.247], [9.419, 1.652, 10.233], [6.822, 0.282, 7.977], [1.609, 0.13, 7.928], [1.748, 1.588, 10.229], [0.536, 1.276, 5.806], [8.693, 3.921, 6.911], [8.406, 7.182, 7.949], [3.71, 1.73, 12.072], [0.491, 7.145, 7.841], [9.176, 4.538, 10.004], [7.862, 1.79, 9.798], [2.058, 3.404, 5.297], [9.74, 7.282, 8.887], [9.903, 6.0, 9.928], [6.974, 8.71, 9.772], [4.563, 2.6, 8.186], [2.493, 8.222, 11.253], [3.177, 5.241, 11.392], [7.841, 4.589, 10.901], [5.439, 8.671, 7.68], [9.978, 9.247, 11.239], [3.94, 5.146, 5.159], [1.858, 6.798, 5.568], [3.158, 5.392, 9.782], [4.308, 0.776, 5.857], [7.828, 5.493, 12.283], [0.97, 8.691, 11.471], [6.03, 9.64, 8.831], [7.02, 7.79, 5.774], [5.242, 8.383, 11.642], [5.827, 0.236, 12.42], [7.302, 1.797, 8.243], [9.65, 8.642, 9.755], [4.41, 7.724, 5.413], [0.564, 7.515, 6.245], [6.19, 7.566, 10.631], [9.622, 7.086, 5.617], [4.414, 2.258, 5.108], [2.939, 2.463, 10.93], [9.706, 0.394, 11.226], [1.221, 1.483, 8.73], [6.127, 2.892, 8.284], [3.434, 6.524, 5.895], [2.587, 6.708, 11.962], [3.928, 3.719, 7.231], [5.436, 10.142, 5.5], [4.317, 1.161, 7.449], [8.194, 6.815, 6.368], [3.628, 3.622, 5.642], [8.135, 2.38, 6.959], [4.493, 4.847, 12.165], [0.884, 2.815, 6.226], [3.536, 6.479, 7.504], [10.112, 1.356, 8.822], [1.424, 10.497, 6.306], [8.848, 4.271, 8.472], [2.868, 0.084, 5.569], [5.616, 8.594, 6.064], [9.902, 3.183, 10.703], [0.703, 9.109, 5.987], [7.165, 6.875, 11.697], [2.202, 3.88, 11.498], [4.959, 10.307, 9.871], [10.112, 3.799, 6.138], [3.944, 2.733, 9.66], [3.772, 6.686, 9.068], [1.507, 2.741, 7.743], [5.336, 6.689, 9.578], [9.203, 8.694, 12.542], [4.744, 10.011, 11.5], [2.991, 7.98, 9.707], [3.165, 6.671, 19.917], [1.818, 2.439, 14.901], [10.059, 1.371, 22.028], [8.311, 10.755, 21.741], [10.138, 1.592, 19.84], [6.559, 10.433, 23.553], [8.31, 8.032, 21.549], [8.306, 2.782, 21.542], [8.335, 8.217, 19.48], [7.333, 9.58, 15.902], [4.245, 10.826, 15.698], [4.808, 9.286, 23.13], [9.964, 7.038, 19.879], [4.866, 1.94, 17.616], [1.307, 9.288, 23.134], [1.307, 5.509, 21.744], [10.023, 0.819, 16.514], [4.808, 10.756, 21.738], [8.308, 4.033, 23.128], [5.294, 4.3, 18.573], [8.309, 5.507, 21.741], [7.337, 1.586, 17.139], [6.426, 7.395, 16.651], [3.059, 2.74, 23.497], [3.063, 7.992, 23.506], [8.124, 3.623, 18.269], [6.558, 6.62, 22.032], [3.094, 1.374, 19.934], [8.257, 1.764, 19.011], [2.92, 9.006, 18.838], [4.806, 5.508, 21.742], [6.555, 7.992, 23.501], [6.557, 2.741, 23.495], [2.089, 1.605, 17.374], [0.456, 3.481, 17.853], [4.804, 8.033, 21.546], [3.416, 4.319, 16.389], [4.806, 2.782, 21.541], [10.054, 2.739, 23.5], [1.308, 10.757, 21.741], [3.058, 1.371, 22.026], [1.305, 8.035, 21.551], [0.568, 6.211, 14.707], [6.471, 3.581, 17.078], [8.31, 9.285, 23.132], [3.326, 5.341, 18.075], [3.057, 10.434, 23.554], [1.304, 2.784, 21.544], [4.807, 4.033, 23.127], [10.06, 10.432, 23.557], [10.055, 7.99, 23.51], [1.346, 7.743, 19.257], [10.058, 6.623, 22.035], [1.449, 2.377, 19.287], [1.306, 4.035, 23.13], [6.56, 1.37, 22.026], [3.057, 6.623, 22.034], [4.642, 2.649, 19.503], [1.578, 6.342, 17.864], [9.813, 3.55, 15.381], [6.459, 1.62, 19.885], [5.908, 10.713, 16.796], [4.626, 8.074, 19.367], [3.635, 2.299, 15.924], [6.557, 5.181, 23.555], [6.593, 7.302, 19.84], [5.692, 9.186, 18.007], [5.434, 2.955, 15.222], [6.751, 5.424, 16.406], [10.057, 5.18, 23.557], [9.257, 9.462, 16.76], [3.056, 5.181, 23.557], [8.354, 7.638, 17.556], [4.952, 5.387, 14.473], [3.204, 9.564, 11.85], [9.851, 7.413, 14.053], [4.686, 6.846, 17.733], [2.864, 3.843, 19.351], [0.29, 8.905, 17.998], [2.207, 9.62, 16.552], [10.43, 8.902, 15.182], [8.306, 7.188, 14.952], [9.645, 5.46, 17.074], [0.454, 2.409, 16.27], [8.408, 10.099, 18.707], [9.352, 5.872, 12.697], [5.437, 7.651, 15.052], [7.022, 4.711, 13.376], [0.507, 4.176, 13.387], [5.882, 2.689, 12.515], [6.84, 8.903, 13.563]]}, "run_times": ["melt and quench of 2 cells with the learned potential PET-MAD, 64 runs (163 atoms): 2,571 to 5,003 s each on 4 vCPUs (AMD EPYC, Intel Xeon).", "r²SCAN relaxation, 128 runs (163 atoms): 130 to 856 s each on 16 vCPUs (AMD EPYC, Intel Xeon).", "HSE06 single point, 4 runs (163 atoms): 419 to 709 s each on 16 vCPUs (AMD EPYC, Intel Xeon)."]}